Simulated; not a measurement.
{"formula": "Zr2NbGe2", "space_group": "P4/mbm", "property": "orbital make-up of the electronic states", "method": {"name": "r²SCAN, with Löwdin's projections of the states", "program": "our DFT code", "known_error": "In our tests on 61 crystals, our DFT code and VASP agreed within 0.05 eV on a centre and 1 point on a share nine times in ten, but another choice of orbitals often changes a share by 10 to 60% of itself, and typically moves a centre by 0.1 eV, or by 0.3 for an early metal's d and 0.7 for a metal's p."}, "notes": ["Our DFT code projects the states on free atoms' orbitals, made orthogonal by Löwdin's method, and our own script averages over energy, so counts and shares are approximate.", "A shell's centre is the mean energy of the middle 80% of its filled states, over all its element's atoms, and its marks are the means around their 10% and 90% points. Its count includes its share of the bonds, so a formally empty shell has one too.", "Energies are from the Fermi level, and states are counted down to −17 eV. A shell may have gaps between its marks, so its centre is a mean and needn't be a level. Weight in a distant band can pull a mark far out, and the centre too.", "Densities of states are of both spins, and are converged to about 5%, except beside narrow peaks and in dips. Those at the Fermi level are averaged over about 0.1 eV, so beside a steep edge they take in its tail.", "The rest of the states lies in shells that aren't named, such as most elements' outer s, or in no orbital, as between the atoms. Most metals' empty p shells aren't projected on, so their neighbours' counts and shares take in part of that weight."], "structure": {"cell": {"a": 6.988, "c": 3.788}, "sites": [["Zr", "4g", 0.1738, 0.6738, 0], ["Nb", "2b", 0, 0, 0.5], ["Ge", "4h", 0.3706, 0.8706, 0.5]], "relaxed_in": "r²SCAN", "starting_structure": "a calculated one from the Alexandria database"}, "values": {"filled_shells": {"Zr 4d": {"electrons_per_atom": 3.1, "centre_eV": -2.05, "lower_mark_eV": -6.0, "upper_mark_eV": -0.4}, "Nb 4d": {"electrons_per_atom": 4.3, "centre_eV": -1.54, "lower_mark_eV": -4.5, "upper_mark_eV": -0.4}, "Ge 4s": {"electrons_per_atom": 1.3, "centre_eV": -9.2, "lower_mark_eV": -10.7, "upper_mark_eV": -6.4}, "Ge 4p": {"electrons_per_atom": 2.9, "centre_eV": -3.16, "lower_mark_eV": -5.7, "upper_mark_eV": -1.5}}, "states_at_the_fermi_level_per_eV_per_atom": 0.38, "mean_states_per_eV_per_atom_in_ranges_from_the_fermi_level": {"−1.5 to 0 eV": 0.85, "−0.3 to 0 eV": 0.54, "0 to 0.3 eV": 0.36, "0 to 1.5 eV": 0.4}, "shares_at_the_fermi_level_percent": {"Zr 4d": 46, "Nb 4d": 39, "Ge 4p": 7, "the rest": 9}, "states_at_the_fermi_level_per_eV_per_atom_of_its_element": {"Zr 4d": 0.44, "Nb 4d": 0.74, "Ge 4s": 0.005, "Ge 4p": 0.064}}, "ground_state": {"method": "r²SCAN", "program": "our DFT code", "energy_above_hull_meV_per_atom": 17, "magnetic_order": "none"}, "notes_on_the_results": {"notes": ["Within 1.5 eV of the Fermi level the density of states, per eV and atom and averaged over about 0.1 eV, is highest (1.32) at −1.25 eV. It stays above half of that from −1.58 to −1.02 eV, which reaches beyond those 1.5 eV. Within 1.5 eV of the Fermi level it is lowest (0.26) at +0.55 eV."]}, "run_times": {"this_property": ["Our DFT code, r²SCAN single point with density of states (10 atoms, 225 k-points, 1,700-point k-mesh for the density of states): 19 s on 16 vCPUs (AMD EPYC)."]}}